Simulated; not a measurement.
{"title": "The residual resistivity of W (bcc) with N between the sites, 3.0 for each 100 of all its sites", "composition, at.%": {"W": 97.1, "N": 2.9}, "the perfect crystal": "W (bcc), Im-3m (229)", "series": ["The residual resistivity of W (bcc) with N between the sites", "The residual resistivity of W (bcc) with defects, about 3 for each 100 of all the crystal's sites", "The residual resistivity of conductors with N between the sites, about 3 for each 100 of all the crystal's sites"], "method": "The Kubo–Greenwood formula, summed by our own script on the levels and velocities of plane-wave PAW DFT in VASP 6.6.1, in r²SCAN, PBEsol and LDA, all on structures that PBEsol relaxed at 520 eV on 2×2×2 k-points. Each method has one self-consistent run on each cell, on 8 other inequivalent k-points, at 400 eV, with a Gaussian smearing of 0.1 eV and the PBE PAW datasets N and W. The runs have no spin, and no moments were tried. A periodic cell conducts perfectly by itself, so each one's conductivity, as a mean over directions, was summed with an added scattering rate η of 0.1 to 0.5 eV (a Lorentzian's half width), and fitted to 1/(ρ + aη) + cη. The result is the cells' mean ρ, and the extrapolation is our own. The atoms are at rest, so it leaves out phonons, as well as grain boundaries, surfaces, spin–orbit coupling and localisation beyond the cell.", "structures found by": "Three supercells of different shapes each had 200 W sites. In each, 6 N atoms were put at random, but at least 2.45 Å apart, on images of one place. That place is the lowest that the learned potential PET-MAD found for a lone one, by relaxing it from 3 holes and points between neighbours. Each cell was shaken and relaxed on PET-MAD, and PBEsol then relaxed its atoms and its cell. The disorder is frozen in, and wasn't annealed. We didn't calculate whether the crystal would hold so much, or would hold it in this form, so a real film may instead have other defects, clusters or a second phase.", "our tests": "We compared about 680 of our results with about 3 defects for each 100 sites, in PBEsol, with the dilute limit by another method and program, which they needn't match exactly. In hosts with ample carriers, about 530 defects with no spin gave a median of 0.99 times that limit, with four fifths between 0.78 and 1.22 times, and all between 0.3 and 2.5. Another 70 weak scatterers, whose limit is under 5 µΩ·cm, gave 0.8 to 2.3 times, and 34 that were run with spin 0.2 to 1.9. In semimetals and other hosts with few carriers, 46 gave 0.1 to 3.3 times. That leaves out the cases that we call unresolved and ten whose guests lay in another place, and no larger amount was compared. The functionals share these errors, so their spread is no bound on them.", "lab check": "This method narrowly passed its lab check on crystals. r²SCAN (or PBEsol, for three with moments) was off by a factor of 1.32 on average, where our limit for passing is 1.35, against the measured residual resistivities of 21 crystals with 2 to 26% of vacancies or solutes. It gave 0.6 to 1.3 times the measured value, but 3.5 times for one nitride whose perfect crystal is unstable. It put in the right order all ten pairs that differ only in amount, and whose measured values differ by over 20%. None had interstitials or exchanged atoms, and none was of NiAl, TiN, Ru, Mo, Rh or Ir.", "doubts": ["Spin–orbit coupling, which these values lack, raised the resistivity of a lone defect of their sort by 27% in our other runs."], "results": {"r²SCAN": {"the residual resistivity, in µΩ·cm": 23.9, "the same from each cell alone, µΩ·cm": [27.1, 21.0, 23.6], "the same from η of 0.2 to 0.6 eV, µΩ·cm": 26.3, "the same for the perfect crystal, which should give zero, µΩ·cm": 0.1, "states at the Fermi level, per eV and atom": 0.45, "the perfect crystal's states there": 0.4}, "PBEsol": {"the residual resistivity, in µΩ·cm": 22.6, "the same from each cell alone, µΩ·cm": [26.1, 19.7, 21.9], "the same from η of 0.2 to 0.6 eV, µΩ·cm": 24.6, "the same for the perfect crystal, which should give zero, µΩ·cm": 0.1, "states at the Fermi level, per eV and atom": 0.5, "the perfect crystal's states there": 0.44}, "LDA": {"the residual resistivity, in µΩ·cm": 21.2, "the same from each cell alone, µΩ·cm": [23.6, 18.9, 21.0], "the same from η of 0.2 to 0.6 eV, µΩ·cm": 23.1, "the same for the perfect crystal, which should give zero, µΩ·cm": 0.1, "states at the Fermi level, per eV and atom": 0.51, "the perfect crystal's states there": 0.45}}, "the methods' range, as % of their mean": 12, "the resistivity over the number of defects for each 100 of all the sites, µΩ·cm": {"r²SCAN": 8.0, "PBEsol": 7.5, "LDA": 7.1}, "each element's rough share of the states at the Fermi level within the atoms' spheres, in r²SCAN, %": {"W": 99, "N": 1}, "the relaxed cells, in PBEsol": {"density, g/cm³": 19.4, "the perfect crystal's density, g/cm³": 19.7, "swelling over the perfect crystal with as many sites, % by volume (unsure by 0.5 points or more)": 1.5, "a guest's mean number of host atoms within 1.25 times its distance from the second nearest": {"W": 6.0}, "the largest principal strain of any cell against the perfect crystal, at equal volumes, % (unsure by up to 2 points)": 1.2, "rms move of the atoms from their sites, Å": 0.1, "shortest and typical distance from an atom of the first element to the nearest of the second, Å": {"N–N": [2.76, 4.43], "N–W": [1.85, 1.93], "W–W": [2.49, 2.7]}}, "the first cell": {"vectors, Å": [[-3.156, -6.352, -12.548], [3.157, -12.715, 6.28], [-14.224, -1.592, 4.713]], "atoms, Å": [["N", -11.06, -9.55, 6.3], ["N", -9.42, -14.28, -6.28], ["N", -1.59, -15.9, -0.02], ["N", -11.06, -9.54, 1.63], ["N", -14.22, -15.9, -1.59], ["N", -4.74, -12.74, 4.72], ["W", -9.47, -19.11, -3.13], ["W", -7.86, -17.52, -4.67], ["W", -6.28, -15.86, -6.25], ["W", -6.32, -19.09, -3.15], ["W", -4.74, -17.49, -4.71], ["W", -3.17, -15.91, -6.27], ["W", -1.59, -14.3, -7.81], ["W", -1.61, -17.53, -4.68], ["W", -14.21, -14.3, -4.74], ["W", -12.62, -12.66, -6.25], ["W", -14.24, -17.83, -1.57], ["W", -12.65, -15.89, -3.1], ["W", -11.0, -14.27, -4.7], ["W", -9.47, -12.34, -6.25], ["W", -7.87, -11.04, -7.85], ["W", -6.31, -9.51, -9.41], ["W", -4.75, -7.94, -10.98], ["W", -12.63, -19.13, 0.02], ["W", -11.07, -17.52, -1.56], ["W", -9.49, -15.91, -3.12], ["W", -7.91, -14.27, -4.72], ["W", -6.3, -12.66, -6.26], ["W", -4.74, -11.08, -7.83], ["W", -3.17, -9.51, -9.41], ["W", -7.92, -17.49, -1.57], ["W", -6.34, -15.88, -3.14], ["W", -4.73, -14.28, -4.7], ["W", -3.17, -12.67, -6.26], ["W", -1.6, -11.07, -7.86], ["W", -4.79, -17.51, -1.6], ["W", -3.19, -15.88, -3.15], ["W", -1.56, -14.31, -4.73], ["W", 0.02, -15.92, -3.15], ["W", -15.8, -9.54, -6.26], ["W", -14.22, -7.97, -7.83], ["W", -14.22, -11.11, -4.69], ["W", -12.64, -9.51, -6.25], ["W", -11.06, -7.93, -7.84], ["W", -14.24, -13.96, -1.59], ["W", -12.62, -12.67, -3.15], ["W", -11.07, -11.05, -4.66], ["W", -9.48, -9.43, -6.26], ["W", -7.89, -7.92, -7.85], ["W", -6.32, -6.35, -9.41], ["W", -12.68, -15.91, -0.04], ["W", -11.06, -14.3, -1.58], ["W", -9.47, -12.66, -3.12], ["W", -7.87, -11.05, -4.67], ["W", -6.31, -9.49, -6.26], ["W", -4.74, -7.91, -7.83], ["W", -3.17, -6.37, -9.4], ["W", -11.06, -17.5, 1.56], ["W", -9.52, -15.91, -0.02], ["W", -7.92, -14.3, -1.59], ["W", -6.32, -12.69, -3.13], ["W", -4.73, -11.09, -4.69], ["W", -3.16, -9.5, -6.26], ["W", -15.8, -9.53, -3.12], ["W", -7.93, -17.5, 1.56], ["W", -6.43, -15.9, -0.01], ["W", -4.79, -14.28, -1.59], ["W", -3.16, -12.72, -3.13], ["W", -1.61, -11.08, -4.68], ["W", -3.52, -15.9, -0.01], ["W", -1.59, -14.34, -1.56], ["W", -0.02, -12.72, -3.14], ["W", 0.34, -15.9, -0.01], ["W", -14.21, -7.96, -4.69], ["W", -12.64, -6.37, -6.28], ["W", -14.21, -11.03, -1.54], ["W", -12.63, -9.52, -3.1], ["W", -11.06, -7.93, -4.69], ["W", -9.5, -6.35, -6.28], ["W", -12.64, -12.72, 0.01], ["W", -11.05, -11.12, -1.54], ["W", -9.48, -9.5, -3.09], ["W", -7.89, -7.93, -4.69], ["W", -6.34, -6.35, -6.28], ["W", -4.75, -4.74, -7.83], ["W", -12.61, -15.89, 3.1], ["W", -11.07, -14.4, 1.55], ["W", -9.46, -12.76, -0.01], ["W", -7.9, -11.11, -1.54], ["W", -6.31, -9.51, -3.11], ["W", -4.73, -7.92, -4.7], ["W", -3.13, -6.35, -6.27], ["W", -9.49, -15.91, 3.13], ["W", -7.91, -14.33, 1.57], ["W", -6.34, -12.71, 0.01], ["W", -4.75, -11.12, -1.56], ["W", -3.17, -9.52, -3.12], ["W", -1.56, -7.93, -4.69], ["W", -6.36, -15.96, 3.12], ["W", -4.79, -14.32, 1.58], ["W", -3.2, -12.72, 0.01], ["W", -1.6, -11.15, -1.56], ["W", -0.01, -9.54, -3.12], ["W", -1.6, -14.33, 1.53], ["W", 0.0, -12.73, 0.0], ["W", 1.61, -14.29, 1.58], ["W", -15.76, -6.38, -3.15], ["W", -14.19, -7.94, -1.54], ["W", -12.64, -6.37, -3.13], ["W", -12.61, -9.53, 0.06], ["W", -11.06, -7.93, -1.54], ["W", -9.49, -6.37, -3.13], ["W", -7.95, -4.82, -4.7], ["W", -12.66, -12.76, 3.18], ["W", -11.04, -11.47, 1.61], ["W", -9.5, -9.54, 0.06], ["W", -7.9, -7.97, -1.54], ["W", -6.3, -6.37, -3.14], ["W", -4.72, -4.75, -4.75], ["W", -11.05, -14.31, 4.72], ["W", -9.45, -12.77, 3.17], ["W", -7.9, -11.16, 1.58], ["W", -6.34, -9.53, 0.02], ["W", -4.74, -7.95, -1.56], ["W", -3.15, -6.36, -3.14], ["W", -1.53, -4.78, -4.68], ["W", -9.48, -15.89, 6.29], ["W", -7.89, -14.35, 4.71], ["W", -6.29, -12.74, 3.16], ["W", -4.75, -11.11, 1.56], ["W", -3.17, -9.54, 0.0], ["W", -1.59, -7.95, -1.57], ["W", -4.73, -14.67, 4.69], ["W", -3.18, -12.74, 3.15], ["W", -1.61, -11.16, 1.56], ["W", -0.05, -9.57, -0.01], ["W", -1.58, -14.35, 4.68], ["W", -0.04, -12.74, 3.13], ["W", 1.55, -11.14, 1.57], ["W", -14.14, -4.76, -1.57], ["W", -14.22, -7.93, 1.59], ["W", -12.65, -6.32, 0.01], ["W", -11.05, -4.78, -1.57], ["W", -12.63, -9.54, 3.14], ["W", -11.06, -7.61, 1.62], ["W", -9.46, -6.33, 0.01], ["W", -7.88, -4.87, -1.57], ["W", -6.32, -3.24, -3.17], ["W", -11.07, -11.14, 4.76], ["W", -9.48, -9.53, 3.14], ["W", -7.9, -7.91, 1.59], ["W", -6.31, -6.36, 0.01], ["W", -4.73, -4.79, -1.59], ["W", -3.14, -3.19, -3.15], ["W", -11.07, -14.31, 7.85], ["W", -9.45, -12.75, 6.28], ["W", -7.88, -11.16, 4.68], ["W", -6.34, -9.51, 3.11], ["W", -4.76, -7.92, 1.58], ["W", -3.16, -6.36, 0.0], ["W", -1.59, -4.76, -1.57], ["W", -7.89, -14.31, 7.85], ["W", -6.28, -12.82, 6.25], ["W", -4.69, -10.81, 4.65], ["W", -3.14, -9.48, 3.11], ["W", -1.67, -7.93, 1.56], ["W", -0.04, -6.35, -0.01], ["W", -3.18, -12.74, 6.24], ["W", -1.59, -11.13, 4.71], ["W", -0.04, -9.56, 3.16], ["W", -0.03, -12.74, 6.27], ["W", 1.54, -11.17, 4.68], ["W", -14.22, -4.75, 1.59], ["W", -12.66, -6.32, 3.19], ["W", -11.07, -4.69, 1.6], ["W", -9.49, -3.24, 0.02], ["W", 1.23, -7.95, 1.57], ["W", -11.05, -7.95, 4.78], ["W", -9.46, -6.32, 3.19], ["W", -7.89, -4.76, 1.58], ["W", -6.29, -3.23, 0.01], ["W", -11.08, -11.14, 7.81], ["W", -9.14, -9.54, 6.29], ["W", -7.83, -7.9, 4.73], ["W", -6.31, -6.3, 3.14], ["W", -4.73, -4.76, 1.57], ["W", -3.16, -3.19, -0.01], ["W", -1.59, -1.59, -1.57], ["W", -9.48, -12.78, 9.4], ["W", -7.89, -11.2, 7.9], ["W", -6.28, -9.86, 6.34], ["W", -4.75, -7.84, 4.74], ["W", -3.16, -6.33, 3.14], ["W", -1.6, -4.75, 1.57], ["W", -0.02, -3.19, 0.01], ["W", -1.59, -7.92, 4.73], ["W", -0.04, -6.33, 3.16], ["W", -12.65, -3.19, 3.16], ["W", -12.67, -6.35, 6.3], ["W", -11.07, -4.76, 4.74], ["W", -9.48, -3.18, 3.15], ["W", -7.89, -1.62, 1.57], ["W", -7.91, -4.7, 4.71], ["W", -6.31, -3.16, 3.14], ["W", -4.74, -1.59, 1.55], ["W", -0.02, -0.09, 0.0]]}, "run_times": ["relaxations with the learned potential PET-MAD, and not DFT, 5 runs (55 to 206 atoms): 24 to 44 s each on 4 vCPUs (AMD EPYC, Intel Xeon).", "PBEsol relaxation, in VASP, 4 runs (200 to 206 atoms): 1,546 to 5,133 s each on 32 vCPUs (AMD EPYC, Intel Xeon).", "r²SCAN single point with optical matrix elements, in VASP, 6 runs (200 to 206 atoms): 1,446 to 3,650 s each on 32 vCPUs (AMD EPYC, Intel Xeon).", "PBEsol single point with optical matrix elements, in VASP, 6 runs (200 to 206 atoms): 1,070 to 6,032 s each on 32 vCPUs (AMD EPYC, Intel Xeon).", "LDA single point with optical matrix elements, in VASP, 6 runs (200 to 206 atoms): 814 to 2,686 s each on 32 vCPUs (AMD EPYC, Intel Xeon)."]}